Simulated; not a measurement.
{"formula": "LiInS2", "space_group": "Pna2_1", "property": "the gap in a hybrid whose share of exact exchange follows the crystal's screening", "method": {"name": "a dielectric-dependent hybrid, starting from the crystal as relaxed in r²SCAN", "program": "dft", "run_in": "DD-r²SCANH with spin–orbit coupling", "in_general": "DD-r²SCANH is r²SCAN with a share 1/ε∞ of exact exchange at every range. Elements beyond Ni bring spin–orbit coupling, except beside some lanthanides. Zero-point motion, narrowing wide gaps by up to 1 eV, is omitted. Allowing for both, over 39 solids (Riemelmoser et al., 2026, Nat. Commun. 17, 8323) its mean error was 0.1 eV for gaps under 4.5 eV and 0.4 above. HSE06 rivals it only below 2 eV. The DFT code gives the permittivity and the levels, and our own scripts find the band edges among them.", "caveats": ["This hybrid has no fitted number, but its authors chose r²SCAN as its base by agreement with measured band gaps, and this crystal may have been among those compared."]}, "notes": ["The DFT code calculated the crystal as relaxed in r²SCAN, with no atom moved, in the dielectric-dependent hybrid DD-r²SCANH, which here is r²SCAN with 21.8% exact exchange at every range."], "values": {"band_gap_by_DD-r²SCANH_in_eV": 4.04, "excess_of_the_least_direct_gap_over_the_band_gap_by_DD-r²SCANH_in_eV": 0, "electronic_permittivity_by_r²SCAN": 4.58}, "structure": {"cell": {"a": 6.934, "b": 8.095, "c": 6.527}, "sites": [["Li", "4a", 0.0852, 0.1242, 0], ["In", "4a", 0.0812, 0.6256, 0.0019], ["S", "4a", 0.081, 0.6279, 0.3818], ["S", "4a", 0.083, 0.1231, 0.3751]], "relaxed_in": "r²SCAN", "starting_structure": "a measured one from the Crystallography Open Database"}, "notes_on_the_results": {"notes": ["That share is the inverse of the electronic permittivity, which by perturbation theory in r²SCAN is 4.58, the mean of the principal values 4.47, 4.62 and 4.65.", "Band gap in DD-r²SCANH, with spin–orbit coupling: 4.04 eV, direct, at Γ. Without the coupling the band gap is 4.07 eV. The change that the coupling makes was found on a coarser k-mesh."]}, "run_times": {"this_calculation": ["r²SCAN DFPT permittivity and Born charges with their ground state (16 atoms, 48 k-points, further k-points of its own for the field's response): 1.8 min on 4 vCPUs (Intel Xeon 6975P-C).", "r²SCAN-based global hybrid single point with band energies, 2 runs (16 atoms, bands at 4 k-points): 35 s (12 k-points) and 74 s (36 k-points) on 16 vCPUs (AMD EPYC).", "r²SCAN+SOC single point with band energies (16 atoms, 3×3×3 k-mesh, with a search for the band edges over many further k-points): 12 s on 16 vCPUs (AMD EPYC).", "r²SCAN-based global hybrid+SOC single point (16 atoms, 12 k-points): 4.9 min on 16 vCPUs (AMD EPYC).", "Together these used 2.0 vCPU-hours."]}}